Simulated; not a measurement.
{"fragment": "Ta(N(CH3)2)5", "formula": "TaC10H30N5", "face": "ε-TaN(10-11)", "about": "Part of a network of reactions for the thermal atomic layer deposition of TaN on itself. The slab was cut from the crystal at rev-vdW-DF2's lattice (a = 5.210, c = 2.913 Å), and is 9.2 Å thick, with its lowest 58% of atoms held and N outermost. In rev-vdW-DF2 it had the lowest surface energy of 12 endings with the film's own formula, of 4 low-index faces that aren't polar, each in its smallest cell. In rev-vdW-DF2's tests of this slab with Cl, CO and an adatom, a finer k-mesh than the energies' moved an energy of adsorption by up to 0.02 eV (0.7%), a wider cell (where the site was the same) by 0.006 eV (0.3%), and more held layers by 0.03 eV (1.1%), where the percentages are of those energies' mean size. Vibrations are taken on a rigid slab, so by the reduced mass the stretch of a bond to one of its N, other than H's, can be a quarter or more too low. The film is taken to be this form of the crystal, though it may grow in another, or be amorphous.", "method": "Plane-wave PAW DFT. rev-vdW-DF2 made the structures and vibrations, from starts that learned potentials proposed, and r²SCAN+rVV10, optB88-vdW and RPBE are single points on those structures. optB88-vdW is close kin to rev-vdW-DF2, so their agreement shows little, and RPBE has no dispersion, so it binds large fragments too weakly. A star marks what is adsorbed. Each fragment is alone in its cell on a clean face, where a film that grows is crowded and rough. Energies are electronic, with no zero-point energy unless they say so. The slab is Ta84N84, with its lowest 98 atoms held, in a cell of 1.96 nm² by 27.5 Å, with a dipole correction. Its k-mesh is 2×2 shifted for structures and 2×2 shifted for energies, which are extrapolated from a Gaussian smearing of 0.2 eV. Each energy had a search for lower electronic states. rev-vdW-DF2's also tested for a magnet, and the other methods have spin only where it found one. Free molecules and solids were relaxed in rev-vdW-DF2 too, in cells and meshes of their own, and each method has one cutoff for them and the slab. Atoms count as bonded within 1.22 times the sum of their covalent radii plus 0.1 Å, and hollows of different stacking aren't told apart. Wavenumbers are with the slab held still, so by the reduced mass the stretch of a bond to one of its atoms is too low, by up to about half where that atom is much the lighter.", "search": "The learned potential PET-MAD relaxed 112 starts, which were made by bringing the free molecule down onto the face, and as that could put its centre on the slab, 72 more that were docked. It then tried 96 changes to the lowest. Another learned potential relaxed 144 more starts. DFT relaxed 4 of the proposed structures.", "known_errors": ["Against 9 binding energies of H, O and small molecules on Ru, Rh and Ir, derived from measurements, the mean absolute error was 0.33 eV (29% of the mean size) in rev-vdW-DF2, 0.49 (43%) in r²SCAN+rVV10, 0.33 (29%) in optB88-vdW and 0.29 (25%) in RPBE. In rev-vdW-DF2, all of them were too strong. RPBE's error is mostly that of NH₃ and two alkanes, which it binds too weakly or not at all. In rev-vdW-DF2, 7 differences between them of over 0.2 eV (0.61 on average) were 25% off, and 100% had the right sign. So rev-vdW-DF2 missed our pass mark (0.2 eV and 25%, with differences under 50% off and 85% right in sign). Trends between faces are barely tested. No measured case had a halogen, a precursor or a large ligand, or was on Mo or a compound.", "In all 26 whole reactions that were checked against tabulated enthalpies (of metal halides, carbonyls and RuO₄), all four methods put the way from the gaseous precursor to the film too far uphill, by a mean 1.6 to 1.9 eV a molecule (47% to 57% of the mean size). Their spread doesn't show this error, and how it's shared among the steps is unknown.", "A random 75 early fragments were searched again, about three times as hard and from another seed. In rev-vdW-DF2 that found a state over 0.1 eV lower (3% of a mean formation energy) in 6 of them, by at most 0.8 eV. The larger ones among them had had about 50 to 65 starts on PET-MAD, where later ones have 112."], "adsorption_energy_eV": {"reaction": "Ta(N(CH3)2)5(g) → Ta(N(CH3)2)5*", "rev-vdW-DF2": -2.66, "r²SCAN+rVV10": -3.18, "optB88-vdW": -2.83, "RPBE": 0.66, "range": "3.84 eV, 165% of their mean size (0.52 eV without RPBE)", "signs": "differ, but only by RPBE's"}, "formation_energy_eV": {"reaction": "Ta(solid) + 10 CH4(g) + 5 NH3(g) → Ta(N(CH3)2)5* + 12.5 H2(g)", "rev-vdW-DF2": 5.86, "r²SCAN+rVV10": 6.46, "optB88-vdW": 5.2, "RPBE": 12.09, "range": "6.89 eV, 93% of their mean size (1.26 eV without RPBE)", "signs": "agree"}, "desorption": {"about": "Whole, by detailed balance with an ideal gas, assuming that every collision sticks with no barrier, on 15 sites a nm². It may react sooner. The adsorbate's atoms vibrate harmonically on a rigid slab, with imaginary modes and those under 50 cm⁻¹ raised to that, which understates the entropy of what is loosely bound.", "°C": [200, 300, 400], "rev-vdW-DF2_zero_point_change_on_adsorbing_eV": 0.1, "free_energy_of_adsorption_at_10_Pa_eV": {"rev-vdW-DF2": [-0.75, -0.36, 0.03], "r²SCAN+rVV10": [-1.27, -0.88, -0.49], "optB88-vdW": [-0.93, -0.53, -0.15]}, "log10_rate_constant_per_s": {"rev-vdW-DF2": [-4.4, 0.4, 3.8], "r²SCAN+rVV10": [-10.0, -4.2, -0.2], "optB88-vdW": [-6.3, -1.1, 2.4], "range": [5.6, 4.6, 4.0]}, "unbound_at_this_structure_or_too_weakly_bound_for_a_rate_in": ["RPBE"]}, "in_rev-vdW-DF2": {"bonded": "Ta to 1 N and 2 Ta; N to 1 Ta (×2); C to 1 Ta; H to 1 Ta", "bonds_to_the_slab_Å": {"Ta1–N(s)": [2.18], "Ta1–Ta(s)": [3.28, 3.46], "N6–Ta(s)": [2.28], "C7–Ta(s)": [2.69], "H9–Ta(s)": [2.08], "N24–Ta(s)": [2.17]}, "own_bonds_Å": {"Ta1–N6": 2.27, "C2–N6": 1.48, "N6–C7": 1.47, "C7–H9": 1.17, "Ta1–N15": 2.02, "C11–N15": 1.46, "N15–C16": 1.46, "Ta1–N24": 2.43, "C20–N24": 1.48, "N24–C25": 1.48, "Ta1–N33": 2.06, "C29–N33": 1.46, "N33–C34": 1.43, "C34–H37": 1.15, "Ta1–N42": 2.1, "C38–N42": 1.46, "N42–C43": 1.46}, "bader_charge_e": -0.23, "bader_charges_e": {"Ta1": 2.45, "C2": 0.26, "N6": -1.14, "C7": 0.19, "C11": 0.33, "N15": -1.11, "C16": 0.32, "C20": 0.3, "N24": -1.17, "C25": 0.27, "C29": 0.34, "N33": -1.1, "C34": 0.35, "C38": 0.33, "N42": -1.08, "C43": 0.33}, "work_function_eV": {"clean": 4.27, "with_it": 3.42}, "d_band_centre_of_the_bonded_atoms_when_clean_eV": 0.84, "largest_move_of_a_slab_atom_Å": 0.21, "wavenumbers_cm-1": "41 57 61 70 89 93 125 127 135 144 164 174 179 193 205 221 224 229 238 242 255 258 262 266 275 287 291 295 300 309 313 324 333 335 347 362 377 393 416 431 434 449 476 498 515 525 540 563 887 893 925 927 946 997 1002 1015 1025 1029 1032 1058 1061 1064 1072 1085 1088 1102 1105 1109 1112 1114 1116 1122 1145 1187 1198 1204 1217 1221 1291 1344 1367 1368 1374 1376 1378 1390 1394 1398 1402 1406 1410 1416 1419 1422 1429 1432 1433 1438 1440 1447 1450 1456 1459 1464 1465 1472 1477 1564 2122 2406 2834 2841 2855 2859 2869 2876 2883 2884 2887 2900 2903 2906 2914 2922 2922 2944 2958 2960 2993 2998 3004 3007 3021 3026 3027 3036 3073 3096", "poses_and_their_eV_above_it_on_the_structures_mesh": [["Ta to 1 N and 2 Ta; N to 1 Ta (×2); C to 1 Ta; H to 1 Ta", 0.0], ["Ta to 1 N and 1 Ta; C to 1 Ta (×2); H to 1 Ta (×3); N to 1 Ta", 0.22]], "structure_Å": "Ta1 0.00 0.00 2.30; C2 3.14 0.85 1.95; H3 3.14 0.75 3.04; H4 3.54 -0.10 1.55; H5 3.81 1.68 1.69; N6 1.78 1.10 1.42; C7 1.47 2.52 1.64; H8 0.41 2.73 1.42; H9 2.25 3.13 1.02; H10 1.67 2.85 2.67; C11 0.84 -1.73 4.70; H12 0.05 -1.11 5.14; H13 0.53 -2.79 4.74; H14 1.74 -1.63 5.34; N15 1.13 -1.32 3.32; C16 2.27 -2.07 2.83; H17 2.43 -1.93 1.75; H18 3.20 -1.77 3.36; H19 2.15 -3.16 3.00; C20 -2.60 -2.13 2.05; H21 -3.17 -1.23 1.76; H22 -3.06 -3.02 1.59; H23 -2.69 -2.25 3.15; N24 -1.18 -2.02 1.65; C25 -0.57 -3.29 2.09; H26 0.47 -3.38 1.73; H27 -1.15 -4.15 1.70; H28 -0.57 -3.37 3.19; C29 -2.51 0.19 4.00; H30 -3.55 -0.14 3.85; H31 -1.95 -0.65 4.45; H32 -2.52 1.02 4.74; N33 -1.91 0.61 2.74; C34 -2.69 1.65 2.14; H35 -2.10 2.26 1.43; H36 -3.14 2.34 2.89; H37 -3.58 1.23 1.55; C38 1.53 1.20 4.85; H39 2.15 2.11 4.74; H40 1.21 1.17 5.91; H41 2.17 0.33 4.66; N42 0.37 1.22 3.96; C43 -0.36 2.44 4.32; H44 0.31 3.33 4.28; H45 -0.72 2.39 5.37; H46 -1.20 2.64 3.66; Ta(s) 1.50 0.56 -0.78; Ta(s) -0.83 -1.59 -0.45; N(s) -0.38 0.33 0.18; Ta(s) 1.28 4.05 -0.56"}, "doubts": ["Some of these results are doubtful; see the notes after them."], "notes_on_the_results": {"doubts": ["In DFT 2 of its 4 starts didn't stay whole, and the lowest of those became Ta(N(CH3)2)4* + N(CH3)2*, so this minimum may be a high and short-lived one, whose energy is no guide to how strongly the face binds it."]}, "run_times": ["a search for a fragment's poses with the learned potential PET-MAD (214 atoms): 3,731 s on 16 vCPUs (Intel Xeon).", "relaxations with a learned potential, and not DFT (214 atoms): 66 s on one shared H100.", "rev-vdW-DF2 relaxation of a slab, 5 runs (168 to 214 atoms): 202 to 4,184 s each on 16 vCPUs (AMD EPYC, Intel Xeon).", "a run of the DFT code that needed more memory, 2 runs (168 to 214 atoms): 305 to 312 s each on 16 vCPUs (AMD EPYC).", "rev-vdW-DF2 single point on a slab, with a search for lower electronic states, 2 runs (168 to 214 atoms): 890 to 1,315 s each on 32 vCPUs (AMD EPYC).", "r²SCAN+rVV10 single point on a slab, with a search for lower electronic states, 2 runs (168 to 214 atoms): 1,000 to 1,034 s each on 16 vCPUs (Intel Xeon).", "optB88-vdW single point on a slab, with a search for lower electronic states, 2 runs (168 to 214 atoms): 496 to 682 s each on 16 vCPUs (Intel Xeon).", "RPBE single point on a slab, with a search for lower electronic states, 2 runs (168 to 214 atoms): 286 to 431 s each on 16 vCPUs (Intel Xeon).", "rev-vdW-DF2 single point on a slab, with a search for lower electronic states (168 atoms): 192 s on 16 vCPUs (AMD EPYC).", "rev-vdW-DF2 force constants of an adsorbate by finite differences in the DFT code, 8 runs (214 atoms): 3,045 to 13,919 s each on 16 vCPUs (AMD EPYC, Intel Xeon)."]}